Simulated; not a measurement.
{"material": "amorphous Si₆₆B₃₄ at 2.258 g/cm³", "nominal_atomic_percent": {"B": 34.0, "Si": 66.0}, "how_its_cells_were_made": "Learned potentials (NEPs) cooled 6 melts of about 100 atoms (starting temperature 2300 to 2500 K) at 5 to 88 K/ps, at the stated density. Of several coolings of each, the amorphous one of lowest energy was annealed by the learned potential PET-MAD. The amorphous ones were 6 from NEP89. VASP, in r²SCAN+rVV10 without spin, then relaxed each glass's atoms at 0 K. Springs hindered gas molecules from forming while it was hot. The density is an input. So fast a quench leaves far more dangling bonds than a real film has, and the composition may really crystallise or unmix.", "cell": "Number 6 of 6. One cell's values scatter about the glass's.", "atoms_in_the_cell": {"B": 34, "Si": 66}, "structure": {"method": "A learned potential's quench, last relaxed in r²SCAN+rVV10 by our DFT code.", "cubic_cell_side_angstrom": 11.777, "positions_angstrom": {"B": [[3.57, 0.78, 10.77], [5.1, 0.31, 11.53], [10.75, 7.87, 6.49], [3.9, 6.27, 8.38], [5.77, 10.6, 10.72], [11.75, 10.31, 3.11], [10.11, 9.25, 5.78], [10.42, 10.9, 6.23], [9.93, 7.85, 4.82], [10.88, 6.72, 7.65], [8.62, 4.47, 11.51], [2.34, 11.33, 11.07], [10.82, 5.13, 2.55], [4.45, 10.15, 9.4], [5.3, 7.33, 4.35], [11.53, 9.5, 6.87], [2.83, 9.79, 10.23], [3.98, 7.12, 5.53], [1.17, 9.43, 3.97], [6.79, 7.6, 4.91], [3.04, 10.03, 0.22], [1.63, 10.47, 2.61], [2.6, 9.06, 3.03], [3.52, 11.73, 0.55], [3.62, 7.55, 7.3], [2.01, 9.37, 1.33], [2.32, 6.89, 8.28], [6.64, 6.52, 3.42], [0.4, 10.27, 1.41], [3.45, 8.86, 6.22], [5.72, 6.72, 5.93], [4.89, 0.07, 9.75], [5.32, 5.1, 11.75], [3.15, 11.36, 9.49]], "Si": [[5.07, 4.66, 8.21], [7.36, 2.39, 9.55], [2.51, 2.52, 8.16], [1.23, 4.07, 10.83], [0.59, 3.52, 7.38], [9.19, 3.95, 9.66], [6.34, 4.82, 6.24], [5.73, 7.36, 7.87], [7.82, 10.42, 10.91], [1.57, 8.33, 9.55], [2.19, 0.26, 5.72], [4.93, 3.78, 1.46], [2.32, 6.15, 10.16], [2.62, 3.54, 2.16], [0.89, 5.89, 7.25], [8.84, 9.11, 9.18], [6.44, 11.12, 6.67], [6.04, 1.68, 0.93], [8.17, 9.04, 4.85], [11.0, 7.1, 3.17], [6.15, 4.43, 3.4], [11.18, 1.83, 3.72], [11.49, 11.31, 7.92], [8.45, 10.7, 3.13], [7.62, 7.03, 9.24], [10.73, 8.93, 1.71], [10.81, 0.67, 9.98], [1.57, 9.64, 5.88], [6.93, 0.71, 2.93], [5.93, 1.06, 8.24], [0.97, 2.29, 5.38], [7.15, 5.89, 11.41], [10.51, 11.42, 4.23], [8.59, 10.2, 7.01], [4.91, 9.53, 7.55], [7.92, 2.87, 3.05], [4.04, 6.63, 11.72], [3.93, 0.88, 4.26], [8.2, 2.68, 0.69], [2.67, 0.52, 2.3], [5.38, 3.72, 10.27], [2.29, 6.01, 5.28], [5.64, 11.11, 4.44], [9.23, 5.66, 8.05], [7.6, 7.07, 1.66], [4.67, 3.07, 4.83], [9.87, 3.79, 3.88], [0.47, 11.76, 11.77], [8.46, 9.28, 1.2], [4.26, 9.06, 4.27], [1.99, 0.27, 8.01], [0.64, 1.82, 1.67], [5.06, 10.4, 1.04], [0.56, 4.22, 1.36], [8.65, 0.89, 10.92], [2.52, 3.83, 4.46], [11.13, 8.42, 8.71], [3.19, 2.72, 10.39], [11.32, 2.96, 9.43], [9.33, 5.43, 1.29], [8.72, 4.53, 6.01], [2.42, 7.45, 1.53], [8.4, 6.5, 4.79], [4.58, 2.63, 7.12], [4.49, 8.9, 11.07], [1.48, 7.34, 3.6]]}}, "density": {"method": "It's an input.", "g_per_cm3": 2.26}, "pressure": {"method": "The static pressure at that density, in r²SCAN+rVV10 by our DFT code.", "known_error": "It was within 1.5 GPa of VASP's in 19 films. It depends on the quench, and isn't a prediction of a deposited film's stress.", "gpa": -2.3}, "thermal_conductivity": {"method": "Calculated by the harmonic theory of Allen and Feldman, in r²SCAN+rVV10 without spin, by our plane-wave PAW DFT code. That relaxed the cell's atoms again at its volume, to 0.003 eV/Å, and found its force constants by perturbation theory, at 500 eV and the k-point (¼, ¼, ¼). They were interpolated to 4×4×4 wavevectors. The long-ranged forces of the Born charges are left out in this cell, where the filled and empty levels at that k-point, which may be a defect's, lie within 0.5 eV, and the levels there are smeared by 0.05 eV. A mode's diffusivity sums its couplings to the others by the heat flux, and we gave that sum's delta function a Gaussian's standard deviation of 1.3 meV, which is four spacings of the lower half of the modes. The modes have Bose–Einstein statistics, and the structure is frozen at every temperature. Anharmonicity, the long free paths of sound waves, any electrons' heat and a film's interfaces are left out.", "known_error": "It failed its check, and can read far too low. For 17 films of silicon nitride, silicon and carbon at room temperature, it gave a median 0.7 of the measured value, and 0.4 to 1.0 for eight in ten. It told them apart no better than one constant does. Hydrogenated silicon came out at a third of the measured value, and a bulk diamond-like carbon at under a tenth. Three carbon films read 0.8 to 1.5 at room temperature, and 0.4 to 0.9 at 100 K.", "cautions": ["Some of these results are doubtful; see the notes after them."], "at_300_k_w_per_m_k": 0.677, "along_x_y_and_z_at_300_k_w_per_m_k": [0.69, 0.663, 0.679], "by_temperature_w_per_m_k": {"100 K": 0.387, "150 K": 0.522, "200 K": 0.601, "250 K": 0.648, "300 K": 0.677, "400 K": 0.71, "500 K": 0.727, "600 K": 0.736}, "notes_on_the_results": {"cautions": ["In this cell, halving or doubling the Gaussian changes the value at 300 K by 10%.", "In this cell, halving or doubling the Gaussian changes the value at 100 K by 17%."]}}, "run_times": ["r²SCAN+rVV10 relaxation, perturbation theory and Allen–Feldman sums in our DFT code (100 atoms): 531 s on 16 vCPUs (AMD EPYC)."]}